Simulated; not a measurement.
{"material": "amorphous SiO₂/largely crystalline HfO₂ with an oxide layer of 75% Ta and 25% Li", "family": "dipole layers between amorphous silica and largely crystalline hafnia", "design": {"dopant": "Li", "codopant": "Ta", "share": 75}, "added_cations_1e14_per_cm2": {"Li": 1.81, "Ta": 5.44}, "method": "Learned potentials made this structure. NEP89 quenched the two films, and PET-MAD relaxed them, and then, with every mass set to 25 u, melted the middle of the stack at 5000 K, held it at 3200 K for 4.5 ps, cooled it to 1400 K in 9 ps and then to 100 K, and relaxed it. r²SCAN at 500 eV (PAW, Γ point, dipole correction) then relaxed it for up to 12 steps, towards 0.12 eV/Å. Atoms tagged 0 stayed where the potentials put them, and those tagged 2 moved as one body. The undoped stacks' and crystalline oxides' values were calculated beforehand in the DFT code, with the same PAW files. A threshold shift is the vacuum step of a blank, which is the same stack with a layer of HfO₂, less this stack's.", "check_against_measurements": "This method missed its check: for six elements, differences between mean shifts were 0.32 V off, where 0.25 was allowed and predicting no change gives 0.44. That supports a large change's direction, and not its size. The other quantities are unchecked. No measured shift was compared for Li.", "limits": "There is no silicon channel, gate metal or fixed charge, and the layer was put at the interface by hand. The potentials have no explicit long-range electrostatics. PET-MAD's energies favour large dipoles more than r²SCAN's do, so it probably exaggerates differences between layers. The slab's free faces can set its gap. The melt's height is fixed by an assumed volume for each oxide, which the added thickness mostly repeats.", "note": "This is one small glass. Its step scatters from glass to glass by 0.6 to 1.2 V, depending on the layer, so only the mean of many is a prediction. A state's shares are as the DFT code divides it among the atoms, and another division would give other shares.", "zero_of_the_shifts": "The blank only adds HfO₂ to HfO₂, which should shift nothing, yet its vacuum step lies 0.26 ± 0.05 V from that of the stack with no layer, for an unknown cause. So the zero of these shifts is unsure by about that much, and those from the blank were mostly more negative than the measured ones.", "threshold_shift_of_all_cells_V": {"mean": -0.517, "standard_error": 0.08, "cells": 126, "mean_from_the_stack_with_no_layer": -0.257}, "r2SCAN": {"vacuum_step_hafnia_less_silica_eV": -0.187, "slab_gap_eV": 4.124, "highest_filled_state_shares": {"Si": 0.0, "O": 0.95, "Hf": 0.05, "Ta": 0.0, "Li": 0.0}, "lowest_empty_state_shares": {"Si": 0.05, "O": 0.4, "Hf": 0.02, "Ta": 0.53, "Li": 0.0}, "threshold_shift_V": -1.835, "largest_force_left_eV_per_angstrom": 0.071, "dopants": {"Li": {"effective_coordination_number": 3.61, "oxygen_bond_angstrom": 1.923, "share_of_its_oxygens_on_Si": 0.62, "share_of_its_oxygens_on_Hf": 0.25}, "Ta": {"effective_coordination_number": 4.69, "oxygen_bond_angstrom": 1.913, "share_of_its_oxygens_on_Si": 0.32, "share_of_its_oxygens_on_Hf": 0.36}}, "Si_O_Si_bridges": 45, "oxygens_on_one_Si": 7, "O_O_bonds": 0}, "structure_from_the_learned_potentials": {"cell_angstrom": [10.5, 10.5, 29.0], "elements": "Si O Si O Si O Si Si O O O Si O Si O O O Si O O O O Si O Si O O O O Si O O O O O O Si Si Si Si Si O O O O O Si O O O O O O O O O Si O O O Si Si O O O Si O Si O O Si Si O O Hf Hf O O Hf O Hf O O O O Hf Hf O Hf O Hf O O Hf O O O O O Hf O Hf O O O O Hf O O O O Hf O O Hf O O Hf Hf O O Hf O Hf Hf O Hf O O O Hf O O O Hf O O O O O O Hf Hf O O Ta O O O O O O Ta Li O Ta Ta O O O Ta O O Ta O O Li O", "tags": "010100001111110111111101100110010010111010000111100000100001010011010010121221122121122112221112211121211111221211112211122212121221221222121222111111111111111111111111", "positions_angstrom": [[3.743, 9.258, 7.183], [3.451, 3.288, 10.681], [0.996, 9.025, 6.342], [6.175, 2.804, 10.713], [5.669, 6.847, 7.349], [3.729, 0.395, 7.397], [1.188, 6.043, 6.022], [9.689, 3.949, 5.791], [8.754, 9.169, 12.482], [2.254, 6.283, 12.376], [8.078, 1.283, 12.814], [8.685, 1.417, 9.283], [4.528, 5.499, 13.515], [1.182, 7.37, 11.832], [6.398, 7.084, 8.774], [9.035, 4.147, 11.922], [1.041, 3.72, 12.133], [7.391, 3.783, 11.28], [0.207, 4.733, 9.878], [9.153, 0.343, 10.434], [9.297, 3.183, 14.45], [2.522, 1.346, 12.035], [3.985, 4.706, 6.144], [10.395, 0.59, 13.047], [2.062, 2.734, 11.344], [5.349, 4.508, 5.218], [6.988, 3.467, 7.052], [8.764, 2.855, 10.09], [3.73, 9.528, 12.052], [10.188, 5.199, 8.457], [9.614, 4.097, 7.418], [1.414, 8.688, 12.756], [8.946, 6.193, 8.741], [3.477, 3.138, 6.382], [10.117, 5.976, 14.445], [4.702, 2.614, 8.464], [3.156, 6.325, 13.732], [9.032, 0.22, 12.124], [4.746, 2.446, 10.073], [4.295, 1.884, 7.079], [10.299, 3.585, 10.944], [2.595, 9.152, 6.034], [4.532, 5.652, 7.394], [8.241, 4.316, 5.086], [0.747, 9.041, 7.952], [4.427, 0.857, 10.312], [2.858, 9.142, 13.387], [7.934, 7.651, 10.65], [1.426, 7.643, 10.241], [8.18, 1.117, 6.047], [0.695, 7.567, 5.675], [9.844, 1.242, 8.057], [0.072, 10.287, 5.854], [0.232, 5.026, 5.205], [1.974, 10.198, 10.082], [2.716, 5.594, 5.619], [6.854, 4.629, 5.9], [5.634, 1.477, 6.267], [7.288, 1.22, 8.458], [4.689, 2.637, 14.179], [9.772, 1.103, 6.405], [8.673, 7.619, 12.075], [5.046, 8.304, 6.847], [3.22, 8.6, 8.576], [7.171, 5.103, 10.358], [7.619, 6.464, 9.622], [6.85, 6.189, 6.41], [1.78, 8.8, 9.22], [0.929, 5.877, 7.633], [10.278, 2.436, 5.607], [3.2, 0.198, 11.105], [7.044, 1.832, 6.962], [5.563, 1.326, 16.522], [3.003, 3.012, 21.902], [5.452, 1.389, 18.685], [1.754, 6.504, 23.488], [5.858, 4.759, 23.912], [9.548, 9.989, 18.266], [2.846, 9.974, 19.687], [0.608, 4.755, 23.914], [1.755, 3.006, 23.488], [4.071, 6.537, 18.165], [8.253, 3.006, 21.902], [6.947, 8.421, 19.785], [9.376, 2.862, 18.29], [9.666, 8.254, 22.384], [7.005, 3.007, 23.489], [4.146, 8.157, 20.254], [2.692, 2.978, 19.789], [0.61, 8.255, 23.908], [4.417, 8.258, 22.384], [5.532, 10.008, 22.098], [4.077, 2.946, 18.337], [5.14, 4.703, 18.238], [1.351, 3.044, 18.263], [0.61, 1.257, 23.911], [8.252, 6.51, 21.902], [9.474, 1.226, 20.214], [9.493, 6.6, 18.368], [5.401, 8.035, 18.552], [3.051, 4.76, 23.86], [8.165, 6.693, 19.802], [0.28, 6.503, 22.098], [10.412, 4.711, 16.591], [2.7, 10.362, 14.404], [1.658, 8.2, 19.824], [8.151, 10.09, 19.751], [9.44, 8.338, 20.253], [0.283, 3.007, 22.098], [3.001, 10.006, 21.9], [7.06, 0.142, 18.023], [9.667, 4.755, 22.385], [1.533, 4.787, 20.079], [6.56, 3.284, 18.669], [0.299, 1.259, 18.293], [4.474, 9.94, 18.407], [8.302, 1.26, 23.86], [1.754, 10.005, 23.485], [0.238, 8.341, 18.363], [4.123, 1.25, 20.265], [1.569, 9.988, 18.023], [9.668, 1.257, 22.384], [5.859, 1.257, 23.914], [7.003, 6.508, 23.487], [8.128, 2.834, 19.822], [3.052, 8.257, 23.859], [2.737, 6.443, 19.742], [3.051, 1.259, 23.853], [6.535, 6.107, 18.804], [8.299, 4.758, 23.857], [4.417, 4.758, 22.385], [9.087, 4.736, 20.181], [8.302, 8.257, 23.86], [8.251, 10.008, 21.903], [0.071, 4.634, 18.574], [5.531, 3.007, 22.1], [3.002, 6.507, 21.902], [5.86, 8.26, 23.911], [6.382, 8.385, 16.792], [0.278, 10.006, 22.098], [4.143, 4.786, 20.163], [4.419, 1.257, 22.382], [7.005, 10.007, 23.489], [5.531, 6.509, 22.097], [5.013, 4.561, 16.2], [4.097, 1.101, 15.185], [7.323, 4.901, 15.15], [10.149, 6.958, 11.895], [0.421, 8.015, 16.319], [6.877, 4.028, 12.849], [2.886, 1.406, 16.425], [2.372, 5.74, 15.015], [6.63, 10.13, 16.188], [1.636, 10.396, 16.085], [7.928, 6.598, 13.061], [5.58, 4.288, 14.469], [0.81, 6.199, 15.995], [0.808, 2.328, 10.303], [1.648, 1.171, 19.892], [1.468, 6.253, 17.944], [8.666, 4.958, 13.864], [6.875, 1.221, 20.185], [5.261, 10.04, 14.878], [9.501, 1.345, 14.573], [0.082, 1.14, 16.083], [3.54, 7.857, 14.074], [0.608, 0.758, 9.447], [8.175, 0.146, 15.278]]}, "structure_after_r2SCAN": {"cell_angstrom": [10.5, 10.5, 29.0], "elements": "Si O Si O Si O Si Si O O O Si O Si O O O Si O O O O Si O Si O O O O Si O O O O O O Si Si Si Si Si O O O O O Si O O O O O O O O O Si O O O Si Si O O O Si O Si O O Si Si O O Hf Hf O O Hf O Hf O O O O Hf Hf O Hf O Hf O O Hf O O O O O Hf O Hf O O O O Hf O O O O Hf O O Hf O O Hf Hf O O Hf O Hf Hf O Hf O O O Hf O O O Hf O O O O O O Hf Hf O O Ta O O O O O O Ta Li O Ta Ta O O O Ta O O Ta O O Li O", "tags": "010100001111110111111101100110010010111010000111100000100001010011010010121221122121122112221112211121211111221211112211122212121221221222121222111111111111111111111111", "positions_angstrom": [[3.743, 9.258, 7.183], [3.396, 3.238, 10.672], [0.996, 9.025, 6.342], [6.133, 2.747, 10.698], [5.669, 6.847, 7.349], [3.729, 0.395, 7.397], [1.188, 6.043, 6.022], [9.689, 3.949, 5.791], [8.737, 9.078, 12.48], [2.167, 6.164, 12.322], [7.945, 1.152, 12.744], [8.682, 1.373, 9.279], [4.406, 5.368, 13.479], [1.116, 7.264, 11.772], [6.398, 7.084, 8.774], [8.958, 4.062, 11.915], [0.968, 3.638, 12.128], [7.322, 3.748, 11.272], [0.172, 4.691, 9.877], [9.127, 0.266, 10.402], [9.122, 3.032, 14.447], [2.476, 1.296, 12.038], [3.985, 4.706, 6.144], [10.301, 0.534, 13.019], [2.004, 2.676, 11.334], [5.349, 4.508, 5.218], [6.988, 3.467, 7.052], [8.765, 2.803, 10.067], [3.691, 9.464, 12.04], [10.188, 5.199, 8.457], [9.614, 4.097, 7.418], [1.359, 8.592, 12.671], [8.946, 6.193, 8.741], [3.477, 3.138, 6.382], [10.046, 5.806, 14.375], [4.702, 2.614, 8.464], [3.041, 6.199, 13.7], [8.959, 0.13, 12.092], [4.696, 2.406, 10.074], [4.295, 1.884, 7.079], [10.24, 3.521, 10.924], [2.595, 9.152, 6.034], [4.532, 5.652, 7.394], [8.241, 4.316, 5.086], [0.747, 9.041, 7.952], [4.365, 0.817, 10.29], [2.788, 9.029, 13.342], [7.866, 7.582, 10.68], [1.392, 7.56, 10.183], [8.18, 1.117, 6.047], [0.695, 7.567, 5.675], [9.844, 1.242, 8.057], [0.072, 10.287, 5.854], [0.232, 5.026, 5.205], [1.935, 10.138, 10.099], [2.716, 5.594, 5.619], [6.854, 4.629, 5.9], [5.634, 1.477, 6.267], [7.288, 1.22, 8.458], [4.587, 2.516, 14.118], [9.772, 1.103, 6.405], [8.618, 7.527, 12.098], [5.046, 8.304, 6.847], [3.22, 8.6, 8.576], [7.142, 5.038, 10.297], [7.603, 6.424, 9.62], [6.85, 6.189, 6.41], [1.772, 8.757, 9.22], [0.929, 5.877, 7.633], [10.278, 2.436, 5.607], [3.16, 0.149, 11.116], [7.044, 1.832, 6.962], [5.403, 1.142, 16.488], [2.784, 2.789, 21.853], [5.258, 1.178, 18.652], [1.536, 6.281, 23.44], [5.639, 4.535, 23.864], [9.346, 9.774, 18.218], [2.654, 9.752, 19.638], [0.389, 4.532, 23.866], [1.536, 2.783, 23.44], [3.877, 6.319, 18.119], [8.034, 2.782, 21.854], [6.75, 8.202, 19.711], [9.173, 2.648, 18.237], [9.448, 8.031, 22.336], [6.786, 2.783, 23.44], [3.948, 7.941, 20.193], [2.489, 2.763, 19.743], [0.392, 8.032, 23.86], [4.198, 8.035, 22.335], [5.313, 9.785, 22.05], [3.88, 2.736, 18.297], [4.946, 4.492, 18.221], [1.15, 2.817, 18.224], [0.391, 1.034, 23.863], [8.033, 6.286, 21.853], [9.27, 1.009, 20.16], [9.303, 6.376, 18.32], [5.207, 7.817, 18.488], [2.832, 4.537, 23.812], [7.971, 6.47, 19.752], [0.062, 6.28, 22.05], [10.254, 4.513, 16.532], [2.57, 10.23, 14.362], [1.455, 7.987, 19.777], [7.943, 9.869, 19.703], [9.235, 8.12, 20.195], [0.064, 2.784, 22.05], [2.782, 9.782, 21.852], [6.865, -0.065, 17.981], [9.449, 4.531, 22.337], [1.328, 4.571, 20.027], [6.36, 3.073, 18.635], [0.092, 1.039, 18.289], [4.274, 9.729, 18.35], [8.083, 1.037, 23.811], [1.535, 9.782, 23.437], [0.033, 8.136, 18.322], [3.917, 1.027, 20.212], [1.379, 9.781, 17.971], [9.449, 1.034, 22.336], [5.64, 1.033, 23.865], [6.784, 6.284, 23.439], [7.928, 2.618, 19.773], [2.833, 8.033, 23.81], [2.537, 6.232, 19.697], [2.832, 1.035, 23.805], [6.341, 5.898, 18.751], [8.08, 4.534, 23.808], [4.198, 4.535, 22.336], [8.881, 4.516, 20.125], [8.084, 8.034, 23.812], [8.033, 9.785, 21.854], [-0.127, 4.41, 18.516], [5.312, 2.784, 22.051], [2.783, 6.284, 21.853], [5.641, 8.036, 23.863], [6.178, 8.195, 16.72], [0.06, 9.782, 22.05], [3.943, 4.573, 20.119], [4.2, 1.033, 22.334], [6.786, 9.784, 23.441], [5.312, 6.286, 22.049], [4.839, 4.394, 16.166], [3.961, 0.988, 15.136], [7.188, 4.785, 15.145], [10.082, 6.864, 11.835], [0.202, 7.795, 16.283], [6.78, 3.987, 12.819], [2.734, 1.282, 16.356], [2.253, 5.615, 14.975], [6.463, 9.942, 16.132], [1.513, 10.275, 16.056], [7.868, 6.521, 13.088], [5.451, 4.17, 14.456], [0.674, 6.009, 15.972], [0.782, 2.279, 10.267], [1.446, 0.948, 19.857], [1.296, 6.047, 17.909], [8.545, 4.827, 13.868], [6.672, 1.001, 20.145], [5.117, 9.919, 14.796], [9.354, 1.2, 14.56], [-0.072, 0.97, 16.055], [3.439, 7.729, 14.024], [0.59, 0.694, 9.432], [8.022, -0.014, 15.241]]}, "run_times": ["melt and quench of 2 cells with the learned potential PET-MAD, 64 runs (168 atoms): 2,199 to 11,601 s each on 4 vCPUs (AMD EPYC, Intel Xeon).", "r²SCAN relaxation, 127 runs (168 atoms): 124 to 690 s each on 16 vCPUs (AMD EPYC, Intel Xeon).", "HSE06 single point, 4 runs (168 atoms): 436 to 1,161 s each on 16 vCPUs (AMD EPYC, Intel Xeon)."]}